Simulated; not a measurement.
{"formula": "Ti", "space_group": "P6_3/mmc", "property": "the elastic constants, and the bulk, shear and Young's moduli", "method": {"name": "small strains, starting from the crystal as relaxed in LDA", "program": "our DFT code", "run_in": "LDA", "as_run": ["Our DFT code strained the relaxed crystal, in LDA."], "in_general": "The cell is strained slightly along each independent direction, its atoms are relaxed, and the elastic constants are read from the stresses, in the ground state's own method and magnetic order. The moduli are Hill's means for a dense polycrystal at 0 K. They say how a perfect crystal gives at first, and nothing of when it yields or breaks. Our DFT code, VASP or ABINIT gives the forces and stresses, and our own scripts fit the constants to them. Outside our DFT code they also relax the atoms, and they correct VASP's stress for its cutoff."}, "notes": ["Our DFT code strained the relaxed crystal, in LDA."], "structure": {"cell": {"a": 2.864, "c": 4.534}, "sites": [["Ti", "2c", "1/3", "2/3", 0.25]], "relaxed_in": "LDA", "starting_structure": "a measured one from the Crystallography Open Database"}, "values": {"bulk_modulus_in_GPa": 127, "shear_modulus_in_GPa": 44, "Young's_modulus_in_GPa": 118}, "notes_on_the_results": {"notes": ["Elastic constants in GPa (atoms relaxed under strains of about 2%, x along a and y in the plane of a and b): C₁₁ = 189, C₁₂ = 94.4, C₁₃ = 92.8, C₃₃ = 205, C₄₄ = 36.6.", "A polycrystal, by Hill's mean: bulk modulus 127 GPa, shear modulus 43.8 GPa, Young's modulus 118 GPa, Poisson's ratio 0.35."]}, "run_times": {"this_calculation": ["Our DFT code, LDA relaxation in a fixed cell for the elastic constants, 2 runs (2 atoms, 14,112 k-points, 1 step): 3 to 4 s each on 4 vCPUs (AMD EPYC).", "Our DFT code, LDA relaxation in a fixed cell for the elastic constants, 2 runs (2 atoms, 14,112 k-points): 19 s (4 steps) and 31 s (3 steps) on 16 vCPUs.", "Together these used 14 vCPU-minutes."]}}